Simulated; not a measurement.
{"material": "amorphous Ti₀.₈P₀.₂O₂.₁ on Ge", "family": "amorphous insulators on silicon, germanium and other cubic channels", "design": {"channel": "Ge", "host": "Ti", "guest": "P", "share": 0.2, "nitrogen": 0}, "what": "one cell of amorphous Ti₀.₈P₀.₂O₂.₁", "formula": "Ti24O63P6", "method": "Quenched from the melt with the learned potential PET-MAD, which also gave the vibrations, and relaxed with its cell in r²SCAN (our DFT code). The gap with vibrations is from one snapshot, so its difference from the gap at rest is noisy. A gap is at Γ. It passes over one filled level for every 20 anions, and up to as many empty ones that are spread over fewer than ten atoms. The number of empty levels that are passed over is 1 in r²SCAN, 1 in HSE06, and in dielectric-dependent PBE0 1 at rest and 3 in the snapshot. So those four gaps may not all end on the same level. With 1 empty level passed over in each, and the same filled ones, the gaps would be 3.45, 4.69, 5.72 and 5.09 eV. Our DFT code is version 0.2.0, and VASP is version 6.6.1, in our patched build r10. PET-MAD gives forces in two ways, as the gradient of its energy and by a quicker direct prediction, which needn't agree with it. This cell was quenched with the gradient, and the glasses in the method's own check against measurements with the direct forces. The optical permittivity is from r²SCAN in VASP.", "check_against_measurements": {"summary": "This method failed its check, against internal photoemission from one group on 12 channels and photoemission from seven groups on silicon. Between channels, a change in the insulator's conduction edge over the channel's valence edge was 0.68 eV off (root mean square), where 0.5 was allowed and predicting no change gives 0.70. A change of insulator was 0.69 eV off for electrons, against 0.64, and 0.87 for holes, against 0.92. Without silica, both were about twice as far off as predicting no change. Against internal photoemission, the conduction edges of insulators other than silica lay 0.5 eV too low on silicon, on average, and 0.5 eV too high on germanium. Barriers for holes were 0.7 eV too high on average, and Al₂O₃'s and HfO₂'s on silicon 0.9 to 2.3 eV too high. Nine of the alloy channels weren't compared, SiGe among them. The channel's gap, which the barrier for electrons subtracts, is unchecked, as are the density, the permittivity and the bonds.", "properties": {}}, "caveats": ["By our own rule, a cell is partly crystallised if its cations' strongest Bragg peak is over half a perfect crystal's. Glassy ones have 0.15 to 0.4 of it, and some lie between.", "The hybrid's gaps of these glasses can miss those of real films by about 2 eV either way. Silica's is 9.9 eV against a measured 8.9 (Afanas'ev and Stesmans, 2000)."], "quench_ps": 13.8, "partly_crystallised": false, "density_g_cm3": 2.793, "optical_permittivity_zz": 3.617, "gap_ev": {"r2scan": 3.446, "hse06": 4.688, "dielectric_dependent_pbe0": 5.724, "dielectric_dependent_pbe0_with_vibrations": 5.3}, "cations": {"P": {"anions_around": 4.0, "median_bond_angstrom": 1.531}, "Ti": {"anions_around": 5.083, "median_bond_angstrom": 1.912}}, "largest_force_left_ev_angstrom": 0.042, "structure_from_learned_potential": {"lattice_angstrom": [[11.326, 0.0, 0.0], [0.0, 11.326, 0.0], [0.0, 0.0, 11.326]], "sites_fractional": [["O", 0.2056, 0.4941, 0.3494], ["O", 0.459, 0.7798, 0.0957], ["O", 0.9231, 0.1706, 0.5655], ["Ti", 0.2617, 0.1962, 0.5878], ["Ti", 0.9025, 0.7744, 0.5809], ["Ti", 0.7304, 0.8472, 0.3246], ["O", 0.8486, 0.8335, 0.4308], ["O", 0.9882, 0.9139, 0.2248], ["Ti", 0.3537, 0.8404, 0.1971], ["O", 0.013, 0.4568, 0.2366], ["O", 0.5874, 0.6541, 0.8086], ["Ti", 0.4123, 0.3256, 0.7806], ["Ti", 0.679, 0.549, 0.9161], ["Ti", 0.4846, 0.0173, 0.4333], ["O", 0.6439, 0.9403, 0.4473], ["O", 0.9325, 0.3901, 0.434], ["O", 0.0465, 0.1222, 0.2031], ["Ti", 0.9043, 0.3254, 0.5762], ["O", 0.3187, 0.3426, 0.6371], ["O", 0.1194, 0.558, 0.8013], ["P", 0.3943, 0.046, 0.7969], ["O", 0.0951, 0.9926, 0.5107], ["O", 0.7582, 0.0014, 0.2427], ["O", 0.3008, 0.6912, 0.2269], ["O", 0.1893, 0.2831, 0.4735], ["O", 0.1204, 0.513, 0.0452], ["O", 0.7372, 0.7796, 0.6479], ["P", 0.661, 0.4349, 0.6544], ["O", 0.4073, 0.481, 0.4724], ["O", 0.383, 0.7338, 0.7743], ["O", 0.9579, 0.8912, 0.6563], ["O", 0.5607, 0.131, 0.3499], ["O", 0.8121, 0.2042, 0.1675], ["O", 0.1546, 0.5346, 0.5845], ["O", 0.4726, 0.7032, 0.545], ["Ti", 0.6111, 0.8077, 0.5383], ["Ti", 0.5599, 0.1125, 0.9305], ["P", 0.0614, 0.5396, 0.6819], ["O", 0.9191, 0.6025, 0.3816], ["O", 0.9247, 0.0845, 0.7968], ["O", 0.0496, 0.779, 0.4555], ["Ti", 0.8997, 0.0604, 0.168], ["O", 0.6138, 0.3023, 0.1866], ["Ti", 0.9581, 0.7488, 0.2951], ["Ti", 0.2493, 0.4342, 0.4883], ["O", 0.9707, 0.638, 0.6541], ["O", 0.4352, 0.9193, 0.3175], ["O", 0.5147, 0.2575, 0.8978], ["O", 0.2391, 0.9376, 0.1269], ["O", 0.7739, 0.6749, 0.9239], ["O", 0.5395, 0.5831, 0.0082], ["Ti", 0.4713, 0.7183, 0.9159], ["P", 0.8382, 0.0342, 0.8873], ["O", 0.7961, 0.4532, 0.2766], ["O", 0.5123, 0.5742, 0.2789], ["O", 0.8068, 0.9083, 0.8531], ["O", 0.0709, 0.6855, 0.2125], ["O", 0.6409, 0.7249, 0.4004], ["O", 0.6445, 0.5195, 0.5494], ["O", 0.9019, 0.0305, 0.0092], ["O", 0.3211, 0.9531, 0.7352], ["P", 0.9199, 0.4788, 0.3283], ["O", 0.3272, 0.4191, 0.8699], ["O", 0.3955, 0.0446, 0.932], ["Ti", 0.3722, 0.8135, 0.6439], ["O", 0.5773, 0.8475, 0.9026], ["O", 0.1332, 0.1396, 0.6789], ["O", 0.7455, 0.3362, 0.6067], ["O", 0.5282, 0.0502, 0.7701], ["O", 0.7437, 0.4323, 0.0101], ["O", 0.2333, 0.8182, 0.5571], ["Ti", 0.7515, 0.3587, 0.1491], ["O", 0.489, 0.913, 0.5851], ["Ti", 0.5224, 0.5791, 0.4417], ["O", 0.5704, 0.0804, 0.0921], ["Ti", 0.6997, 0.7813, 0.8265], ["O", 0.5434, 0.3824, 0.6917], ["O", 0.9925, 0.4189, 0.6793], ["O", 0.3187, 0.4889, 0.1325], ["O", 0.3183, 0.6578, 0.9706], ["Ti", 0.1701, 0.5502, 0.2016], ["Ti", 0.4279, 0.6014, 0.1454], ["Ti", 0.6442, 0.1395, 0.2148], ["Ti", 0.1302, 0.9875, 0.2277], ["O", 0.8146, 0.7585, 0.2206], ["P", 0.1453, 0.8741, 0.4726], ["O", 0.3644, 0.102, 0.5044], ["O", 0.3444, 0.1683, 0.7543], ["O", 0.2039, 0.8996, 0.3519], ["O", 0.7247, 0.4838, 0.7625], ["Ti", 0.0059, 0.0602, 0.6486], ["O", 0.7288, 0.1115, 0.8996], ["Ti", 0.2275, 0.5336, 0.9352]]}, "structure_after_r2scan": {"lattice_angstrom": [[11.139, 0.472, -0.183], [0.472, 11.619, -0.173], [-0.183, -0.173, 10.786]], "sites_fractional": [["O", 0.2289, 0.4696, 0.322], ["O", 0.4361, 0.7777, 0.0975], ["O", 0.9252, 0.1556, 0.5707], ["Ti", 0.2276, 0.1927, 0.5468], ["Ti", 0.8984, 0.7767, 0.5907], ["Ti", 0.7067, 0.8782, 0.3353], ["O", 0.8306, 0.8512, 0.4418], ["O", 0.9884, 0.9293, 0.2761], ["Ti", 0.3254, 0.8199, 0.2099], ["O", 0.0001, 0.4827, 0.2366], ["O", 0.6115, 0.6631, 0.8174], ["Ti", 0.4398, 0.3062, 0.7166], ["Ti", 0.6974, 0.5374, 0.9142], ["Ti", 0.4459, 0.0154, 0.4123], ["O", 0.6154, 0.9679, 0.4683], ["O", 0.9208, 0.4274, 0.4378], ["O", 0.0384, 0.1275, 0.2618], ["Ti", 0.9501, 0.3185, 0.5562], ["O", 0.3235, 0.322, 0.5565], ["O", 0.1403, 0.5462, 0.8018], ["P", 0.3879, 0.0537, 0.7776], ["O", 0.0998, 0.9655, 0.5031], ["O", 0.7442, 0.0267, 0.2721], ["O", 0.2855, 0.6628, 0.2003], ["O", 0.1, 0.2768, 0.4851], ["O", 0.1492, 0.5062, 0.0431], ["O", 0.738, 0.7968, 0.6675], ["P", 0.6766, 0.4199, 0.6234], ["O", 0.3965, 0.5469, 0.4987], ["O", 0.3997, 0.7871, 0.8172], ["O", 0.964, 0.8892, 0.659], ["O", 0.5115, 0.134, 0.3376], ["O", 0.803, 0.212, 0.1937], ["O", 0.1433, 0.5321, 0.5695], ["O", 0.4876, 0.7254, 0.5919], ["Ti", 0.597, 0.8391, 0.5631], ["Ti", 0.5711, 0.1089, 0.9105], ["P", 0.0643, 0.536, 0.685], ["O", 0.887, 0.6319, 0.3757], ["O", 0.9512, 0.0612, 0.821], ["O", 0.0397, 0.7604, 0.4615], ["Ti", 0.8975, 0.0653, 0.2072], ["O", 0.5958, 0.3178, 0.2033], ["Ti", 0.9378, 0.7721, 0.2927], ["Ti", 0.2713, 0.4625, 0.4798], ["O", 0.9664, 0.6374, 0.6684], ["O", 0.4424, 0.9007, 0.3025], ["O", 0.5487, 0.2433, 0.835], ["O", 0.2204, 0.9475, 0.1774], ["O", 0.8101, 0.6399, 0.9295], ["O", 0.5748, 0.5913, 0.0273], ["Ti", 0.5033, 0.7323, 0.9383], ["P", 0.863, 0.0096, 0.905], ["O", 0.7795, 0.4776, 0.2648], ["O", 0.5115, 0.5836, 0.2886], ["O", 0.8553, 0.8804, 0.8836], ["O", 0.0462, 0.6966, 0.2013], ["O", 0.6247, 0.7526, 0.4204], ["O", 0.6578, 0.5197, 0.5304], ["O", 0.9081, 0.0301, 0.0412], ["O", 0.2949, 0.9705, 0.742], ["P", 0.8998, 0.5073, 0.3274], ["O", 0.3533, 0.4034, 0.8091], ["O", 0.3859, 0.1047, 0.9086], ["Ti", 0.361, 0.8243, 0.6647], ["O", 0.6233, 0.8377, 0.9518], ["O", 0.1408, 0.1379, 0.6716], ["O", 0.7761, 0.3325, 0.5806], ["O", 0.5226, 0.0031, 0.7724], ["O", 0.7408, 0.4041, 0.0025], ["O", 0.2112, 0.7857, 0.6025], ["Ti", 0.737, 0.3589, 0.158], ["O", 0.4331, 0.9272, 0.5614], ["Ti", 0.5329, 0.6111, 0.4503], ["O", 0.5758, 0.1051, 0.0796], ["Ti", 0.736, 0.7678, 0.8543], ["O", 0.5563, 0.3636, 0.6217], ["O", 0.0008, 0.4199, 0.682], ["O", 0.378, 0.452, 0.0763], ["O", 0.3516, 0.6266, 0.9512], ["Ti", 0.1455, 0.5583, 0.1961], ["Ti", 0.433, 0.5818, 0.1282], ["Ti", 0.6242, 0.1591, 0.2266], ["Ti", 0.1388, 0.007, 0.3097], ["O", 0.7902, 0.7993, 0.2134], ["P", 0.1441, 0.8357, 0.488], ["O", 0.2734, 0.0838, 0.4178], ["O", 0.3746, 0.1535, 0.6799], ["O", 0.2234, 0.8358, 0.3757], ["O", 0.7086, 0.4616, 0.7543], ["Ti", 0.0127, 0.053, 0.6562], ["O", 0.7382, 0.0734, 0.8869], ["Ti", 0.2756, 0.5026, 0.932]]}, "run_times": ["r²SCAN and HSE06 on the channel's crystal in our DFT code (8 atoms): 44 s on 16 vCPUs (Intel Xeon).", "melt and quench of the insulator on the channel with PET-MAD, 10 runs (228 atoms): 474 to 2,053 s each on 16 vCPUs (AMD EPYC, Intel Xeon).", "r²SCAN relaxation of the stack in our DFT code, 10 runs (228 atoms): 266 to 1,125 s each on 16 vCPUs (AMD EPYC, Intel Xeon).", "melt, quench and vibrations of the glass with PET-MAD, on its energy's gradient, 6 runs (93 atoms): 2,899 to 3,163 s each on 4 vCPUs (AMD EPYC).", "r²SCAN relaxation of the glass in our DFT code, 6 runs (93 atoms): 155 to 755 s each on 16 vCPUs (AMD EPYC, Intel Xeon).", "levels of the glass in our DFT code, once with HSE06 and twice with dielectric-dependent PBE0, 6 runs (93 atoms): 231 to 374 s each on 16 vCPUs (AMD EPYC, Intel Xeon)."]}